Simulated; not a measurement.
{"formula": "Li2Cu2PaTe4", "space_group": "C2/m", "property": "one free layer's structure and bands, and the energy to peel it off the crystal", "method": {"name": "r²SCAN+rVV10, with HSE06 for the gap that is marked so", "program": "dft", "known_error": "Layers with moments or a Hubbard U are all but untested against measurement, and in our tests of r²SCAN+rVV10 on others its exfoliation energies lay within the wide scatter of measurements for three crystals and 35% under the one measurement for a fourth, the gaps of 11 monolayers were on average a fifth narrower than tunnelling spectra give on a substrate (which itself narrows them), and the ionisation energies of three dichalcogenides were within 0.15 eV of the usual values on a substrate, so that with the narrow gaps their affinities came out 0.4 to 0.6 eV too large, while wide-gap BN's ionisation energy was 1.5 eV too small. Those tests were all without HSE06."}, "notes": ["The gap is called direct or indirect in the zone of the layer's magnetic cell.", "X lies along the layer's a, and Y along its b.", "The f electrons may fill other orbitals in each run in HSE06 or with spin–orbit coupling, which isn't checked, so those gaps are less sure.", "The layer's other figures leave out spin–orbit coupling.", "The free layer keeps the order of spins that it has within the crystal, and no other was tried.", "The layer was relaxed with about 14 Å of vacuum between its images, keeping its symmetry, and wasn't tested for distortions or unstable vibrations. Its cell is converged to about 0.3% by its stress, with any steps made between relaxations in fixed cells.", "The space group and the ground state are the bulk crystal's, as are the sizes of the errors in the later notes, though their warnings about the method hold for the layer too.", "The remaining notes are on the crystal's structure and ground state.", "Few compounds of Pa have been made, so a missing competing phase is likelier than usual.", "A partly filled 5f shell has several states in r²SCAN, and a calculation can end in one that is up to 0.1 eV per atom above the lowest, with another gap and another ranking of the magnetic orders.", "r²SCAN+rVV10 can choose the wrong magnetic order, or give one to a crystal that really has none."], "caution": "Some of these results are doubtful; see the notes after them.", "values": {"exfoliation_energy_meV_per_Å2": 17.1, "exfoliation_energy_meV_per_atom": 60, "exfoliation_energy_from_a_better_stacking_meV_per_Å2": 28.4, "layer_band_gap_eV": 0.49, "layer_gap_is_direct": null, "layer_least_direct_gap_eV": 0.52, "layer_least_direct_gap_at": "Y", "layer_band_gap_hse06_eV": 0.73, "layer_band_gap_with_spin_orbit_eV": 0.46, "layer_ionisation_energy_eV": 4.0, "layer_electron_affinity_eV": 3.51, "layer_magnetic_order": "antiferromagnetic", "layer_thickness_between_outermost_nuclei_Å": 4.16, "layer_strain_when_freed_percent": {"least": -0.5, "greatest": 0.4}, "layer_spacing_in_the_crystal_Å": 7.26, "shortest_contact_between_layers_Å": 3.46}, "structure": {"free_layer": {"layer_group_in_its_standard_setting": "c2/m11", "cell": {"a": 4.088, "b": 15.367, "gamma": 90.0}, "columns": ["element", "x", "y", "height_Å", "moment_within_its_sphere_μB"], "atoms": [["Li", 0.0, 0.2997, -2.081, 0.0], ["Li", 0.5, 0.7997, -2.081, 0.0], ["Li", 0.0, 0.7003, 2.081, 0.0], ["Li", 0.5, 0.2003, 2.081, 0.0], ["Cu", 0.0, 0.8137, -0.066, 0.01], ["Cu", 0.5, 0.3137, -0.066, -0.01], ["Cu", 0.0, 0.1863, 0.066, 0.01], ["Cu", 0.5, 0.6863, 0.066, -0.01], ["Pa", 0.0, 0.5, 0.0, 0.86], ["Pa", 0.5, 0.0, 0.0, -0.86], ["Te", 0.0, 0.9279, -2.017, 0.02], ["Te", 0.5, 0.4279, -2.017, -0.02], ["Te", 0.0, 0.6693, -1.593, -0.01], ["Te", 0.5, 0.1693, -1.593, 0.01], ["Te", 0.0, 0.3307, 1.593, -0.01], ["Te", 0.5, 0.8307, 1.593, 0.01], ["Te", 0.0, 0.0721, 2.017, 0.02], ["Te", 0.5, 0.5721, 2.017, -0.02]], "relaxed_in": "r²SCAN+rVV10"}, "bulk_crystal": {"cell": {"a": 15.442, "b": 4.07, "c": 8.438, "beta": 120.64}, "sites": [["Li", "4i", 0.1206, 0, 0.6889], ["Cu", "4i", 0.3154, 0, 0.012], ["Pa", "2a", 0, 0, 0], ["Te", "4i", 0.2289, 0, 0.2187], ["Te", "4i", 0.4943, 0, 0.7239]], "relaxed_in": "r²SCAN+rVV10", "starting_structure": "a calculated one from the Alexandria database"}}, "ground_state": {"method": "r²SCAN+rVV10", "program": "dft", "energy_above_hull_meV_per_atom": 50, "magnetic_order": "antiferromagnetic"}, "notes_on_the_results": {"notes": ["By an estimate from runs of rigid layers, the crystal would gain 11.4 meV/Å² by sliding its layers to another stacking.", "The layer's gap comes out indirect, with its valence top at Y and its conduction bottom at S, but by under 0.1 eV, too little for the method to settle.", "In HSE06, by the DFT code, at the same positions and without spin–orbit coupling, the layer's gap is 0.73 eV. The crystal's gap in HSE06 is 0.55 eV.", "In the DFT code's r²SCAN+rVV10, the layer's gap is 0.46 eV with spin–orbit coupling and 0.49 eV without. The gaps alone don't show whether it has inverted the bands. The run with the coupling was started with the spins along the layer's normal.", "The cell given is the layer's magnetic one, with 2 times the area of its chemical cell.", "The layer keeps about the crystal's gap, which suggests that its f electrons fill the same orbitals. If they don't, the exfoliation energy may be far off.", "The shortest contact between the crystal's layers is Li–Li, which may be partly a chemical bond, unlike those in the van der Waals crystals of our tests.", "The remaining notes are on the crystal's structure and ground state.", "The ground state's moments on protactinium are the spins alone, without the orbital moments that spin–orbit coupling brings. The real moments on protactinium, and their order, may be quite different, or they may vanish.", "In r²SCAN+rVV10, a gap as narrow as this crystal's is often half the real one, or less."]}, "run_times": {"this_property": ["r²SCAN+rVV10 single point, 49 runs (18 atoms, spin-polarised): from 17 s to 76 s (both of those: 80 k-points) on 16 vCPUs, summing to 28 min.", "r²SCAN+rVV10 relaxation in a fixed cell, 4 runs (18 atoms, 16 k-points, spin-polarised, cell with vacuum): from 32 s (4 steps) to 59 s (6 steps) on 16 vCPUs, summing to 2.8 min.", "r²SCAN+rVV10 single point with band energies, 5 runs (18 atoms, spin-polarised, cell with vacuum): from 25 s (10 k-points, bands at 13 k-points) to 4.9 min (16 k-points, bands at 59 k-points) on 16 vCPUs (Intel Xeon), summing to 11 min.", "HSE06 single point with band energies, 3 runs (18 atoms, spin-polarised): from 11 min (4 k-points, bands at 5 k-points, cell with vacuum) to 21 min (25 k-points, bands at 7 k-points) on 32 vCPUs (Intel Xeon), summing to 50 min.", "HSE06 single point with band energies (18 atoms, 25 k-points, bands at 7 k-points, spin-polarised): 26 min on 16 vCPUs (Intel Xeon).", "PBEsol+U single point, 4 runs (18 atoms, spin-polarised): from 29 s (12 k-points) to 8.2 min (4 k-points, cell with vacuum) on 4 vCPUs (Intel Xeon), summing to 15 min.", "PBEsol+U search for the lowest filling of the orbitals, 2 runs (18 atoms, spin-polarised, light settings): 2.1 min (4 k-points, cell with vacuum) and 12 min (12 k-points) on 4 vCPUs (Intel Xeon).", "r²SCAN+rVV10+SOC single point with band energies, 2 runs (18 atoms, 10 k-points, cell with vacuum): 83 s (with a search for the band edges over many further k-points) and 2.0 min (bands at 13 k-points) on 16 vCPUs (Intel Xeon).", "Together these used 48 vCPU-hours."]}}